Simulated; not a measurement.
{"formula": "Cr(OH)F", "space_group": "P2_12_12_1", "property": "orbital make-up of the electronic states", "method": {"name": "r²SCAN+U (U = 1 eV on Cr), with Löwdin's projections of the states", "program": "our DFT code", "known_error": "In our tests on eleven compounds of Cr to Ni, VASP's U, which acts on other orbitals than our DFT code's, gave the d states 1 to 9 points more of the valence edge, in one made the lowest empty state another band's, and moved the d states' centre up by up to 0.4 eV and the anion's p down by up to 0.6 in the five where those were compared, while another choice of orbitals often changes a share by 10 to 60% of itself."}, "notes": ["Our DFT code projects the states on free atoms' orbitals, made orthogonal by Löwdin's method, and our own script averages over energy, so counts and shares are approximate.", "A shell's centre is the mean energy of the middle 80% of its filled states, over all its element's atoms, and its marks are the means around their 10% and 90% points. Its count includes its share of the bonds, so a formally empty shell has one too.", "What a shell has below the lowest energy that is counted, as in the 2s bands of N, O and F, is left out, so its count can be short.", "Energies are from the valence-band top, and states are counted down to −12 eV. A shell may have gaps between its marks, so its centre is a mean and needn't be a level. Weight in a distant band can pull a mark far out, and the centre too.", "The U lowers the filled states of the shell that it acts on and raises the empty ones, so these figures depend on its size.", "The shares of the highest filled and the lowest empty state are means over any states that are degenerate with them. Those within 0.3 eV can differ, since a flatter band nearby can outweigh that state.", "The rest of the states lies in shells that aren't named, such as most elements' outer s, or in no orbital, as between the atoms. Most metals' empty p shells aren't projected on, so their neighbours' counts and shares take in part of that weight.", "The remaining notes are on the crystal's structure and ground state.", "In our tests on oxides, the gap in r²SCAN with a U missed measured ones by 0.5 eV on average, and was about as often too wide as too narrow.", "r²SCAN+U can choose the wrong magnetic order, or give one to a crystal that really has none."], "caution": "The crystal's structure or ground state is in some doubt; see the notes after the results.", "structure": {"cell": {"a": 4.7, "b": 5.176, "c": 6.37}, "sites": [["Cr", "4a", 0.2264, 0.0245, 0.1258], ["O", "4a", 0.0007, 0.3704, 0.1212], ["H", "4a", 0.1591, 0.4931, 0.1078], ["F", "4a", 0.0631, 0.3059, 0.6284]], "relaxed_in": "r²SCAN+U (U = 1 eV on Cr)", "starting_structure": "a calculated one from the Open Quantum Materials Database"}, "values": {"filled_shells": {"Cr 3d": {"electrons_per_atom": 4.4, "centre_eV": -1.73, "lower_mark_eV": -6.0, "upper_mark_eV": -0.2}, "O 2p": {"electrons_per_atom": 5.1, "centre_eV": -6.03, "lower_mark_eV": -8.7, "upper_mark_eV": -4.4}, "H 1s": {"electrons_per_atom": 0.3, "centre_eV": -8.6, "lower_mark_eV": -9.1, "upper_mark_eV": -6.4}, "F 2p": {"electrons_per_atom": 5.7, "centre_eV": -6.09, "lower_mark_eV": -7.5, "upper_mark_eV": -4.8}}, "shares_within_0.3_eV_of_the_valence_band_top_percent": {"Cr 3d": 81, "F 2p": 9, "O 2p": 3, "the rest": 7}, "shares_within_0.3_eV_of_the_conduction_band_bottom_percent": {"Cr 3d": 80, "O 2p": 8, "F 2p": 4, "the rest": 8}, "shares_of_the_highest_filled_state_percent": {"Cr 3d": 80, "F 2p": 10, "O 2p": 3, "the rest": 6}, "shares_of_the_lowest_empty_state_percent": {"Cr 3d": 82, "O 2p": 6, "F 2p": 3, "the rest": 8}}, "ground_state": {"method": "r²SCAN+U", "program": "our DFT code", "energy_above_hull_meV_per_atom": 109, "magnetic_order": "antiferromagnetic"}, "notes_on_the_results": {"notes": ["The remaining notes are on the crystal's structure and ground state.", "The electrons with a U may settle in several states, and this is the lowest that a search found in this cell."]}, "run_times": {"this_property": ["Our DFT code, r²SCAN+U single point with density of states (16 atoms, 120 k-points, 1,188-point k-mesh for the density of states, spin-polarised): 1.9 min on 16 vCPUs (Intel Xeon)."]}}